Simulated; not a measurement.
{"material": "amorphous WO₃", "defect": "H in place of O", "method": "These results are calculated by density functional theory, in the hybrid HSE06 unless a key names another functional. The film is modelled by 6 periodic cells, with no surface, which were chosen from 7 for a low energy and a wide gap. First the learned potential PET-MAD-S 1.6 quenched them from the melt at about 70 K/ps, with springs to keep hot anions from pairing. r²SCAN then aged each by keeping whichever of over 100 local disturbances lowered it, and r²SCAN+rVV10 relaxed it to zero stress. Plain r²SCAN then relaxed its atoms once more. Each site is a random O atom of a cell. The film only relaxes about the defect, and isn't melted or annealed with it, so an impurity that was there during growth may be bonded otherwise. Our plane-wave PAW DFT code relaxed each charge at fixed volume and spin, first in r²SCAN (500 eV) from distorted starts and from the neighbouring charges' structures, and then in HSE06 (450 eV) from the best of those, at Γ. Spin–orbit coupling and zero-point motion are left out. Charged cells have Kumagai and Oba's correction, and vertical levels that of Gake et al., both in our own code, with the film's dielectric constants from perturbation theory in r²SCAN, at Γ in one to three of its cells.", "known_error": "In our tests, mostly on vacancies, H and main-group guests in oxides and nitrides, a site's thermodynamic level in HSE06 moved by 0.05 eV in VASP at the same structures (root mean square), by 0.2 in a cell four times as large, and by 0.2 with 60% more starts, which moved a mean of six sites by 0.1. Most hardly moved, and a few by 1 eV or more. Those starts moved HSE06's vertical levels by 0.4 eV, and formation energies in both HSE06 and r²SCAN by 0.2, apart from two sites in Si₃N₄. Where we compared them, HSE06's gaps of such cells lay from about 1.5 eV under measured ones (SiO₂ and AlN) to about 1 over (Nb₂O₅), so whether a level near an edge is in a real film's gap isn't settled.", "check_against_measurements": "In HSE06, eleven vertical levels in amorphous oxides were 0.9 eV from measured absorption, photoemission and detrapping energies (root mean square), which misses our bar of 0.6, though an absorption also has the attraction that these leave out. The error in a change was 1.2 eV, against 2.1 for predicting none. HSE06's thermodynamic levels in two silicate glasses failed against redox potentials in melts: under 80% of pairs were in order, and changes were worse than predicting none. A melt compensates each charge and these cells don't, and the errors follow the defect's charge, by about 1 eV for each unit.", "definitions": "A level is the Fermi level at which two relaxed charges are equal in energy, whatever barrier lies between them. A vertical level keeps the atoms of its first charge, and has no attraction between electron and hole. Each method's edges are its own highest filled and lowest empty levels of the same cell with nothing added. They can be tail states, and they and the film's own traps can lie on the miscoordinated atoms that a fast quench leaves. U is the level at which a charge gains an electron less that at which it loses one. It is given only at sites where every carrier is on or beside the defect, so its mean needn't be the difference of the mean levels. A carrier counts as spread if under about half of it lies in a sphere of 15 atoms' volume. So small a cell can't hold a shallow, hydrogen-like state. A state with no unpaired electron is spin-restricted. Each method has its own state of each charge, which is the lowest that it found, except that one with a spread carrier has to be 0.7 eV lower to count, and one with a carrier trapped elsewhere 0.5 eV. Charges that weren't tried can be lower, as the film itself can trap further carriers. A bond is any contact within 0.45 Å of the covalent radii's sum that no third atom bridges at over 80°. Formation energies have the Fermi level at the method's own valence edge, and exchange atoms with H₂ molecules and O₂ molecules. They leave out what the glass itself gained, where undoing the defect shows a gain. An atom's spin or share is that in its Voronoi cell.", "charges_tried": ["+1", "0", "−1"], "site": "5 of 6", "place_angstrom": [5.14, 7.86, 8.94], "bonds_of_the_O_that_was_there_in_r2scan": "W at 1.75, W at 2.09 Å", "the_host_cells_atoms_by_number_of_bonds_in_r2scan": {"O": {"1": 19, "2": 59, "3": 2, "4": 1}, "W": {"4": 2, "5": 11, "6": 14}}, "structure_before_relaxing_made_from_the_r2scan_host": {"lattice_angstrom": [[13.374, -1.443, -0.63], [-1.447, 11.248, -0.849], [-0.595, -0.816, 14.211]], "positions_angstrom": {"O1": [7.93, -0.95, 10.58], "O2": [1.66, 8.28, 4.82], "O3": [2.89, 4.2, 7.18], "O4": [11.06, 7.32, 10.98], "O5": [3.67, 4.47, -1.03], "O6": [5.8, 1.0, 13.65], "O7": [8.21, 0.71, 8.37], "O8": [-0.3, 8.32, -0.33], "O9": [2.09, 5.77, 5.51], "O10": [-0.54, 13.14, 4.36], "O11": [12.19, 4.43, -0.32], "O12": [3.42, 1.21, 6.12], "O13": [3.46, 5.69, 9.43], "O14": [5.84, 3.75, 13.63], "O15": [7.84, 7.04, 8.69], "O16": [6.9, 5.35, 4.56], "O17": [5.08, 8.54, 5.08], "O18": [1.64, 6.69, -0.65], "O19": [-0.4, 6.8, 5.9], "O20": [3.27, 6.13, 12.15], "O21": [5.88, 5.68, 10.24], "O22": [7.92, 1.1, 1.67], "O23": [0.51, 3.39, 12.7], "O24": [0.62, 9.84, 10.34], "O25": [-3.66, 6.85, 10.05], "O26": [6.2, 7.37, 2.68], "O27": [7.21, 4.53, 8.21], "O28": [2.78, 0.08, 9.19], "O29": [3.03, 1.44, 2.77], "O30": [1.18, 8.39, 12.4], "O31": [1.45, 4.8, 10.67], "O32": [3.33, 8.43, 0.15], "O33": [3.04, 2.9, 9.39], "O34": [4.44, 5.93, 4.45], "O35": [-1.07, 6.34, 11.54], "O36": [5.82, 9.74, 0.2], "O37": [1.35, 10.52, 0.43], "O38": [5.23, 7.59, 11.85], "O39": [3.17, 3.33, 4.43], "O40": [10.3, -0.29, 13.79], "O41": [6.89, 9.04, 7.17], "O42": [3.28, 7.71, 6.97], "O43": [6.28, 10.46, 12.46], "O44": [9.88, 5.69, 12.91], "O45": [1.31, 8.28, 1.88], "O46": [0.8, 8.83, 7.28], "O47": [7.24, 1.49, 10.84], "O48": [0.71, 10.76, 3.5], "O49": [3.08, -0.27, 13.44], "O50": [-1.12, 8.32, 9.1], "O51": [8.71, 9.03, 11.07], "O52": [9.65, 8.48, 6.99], "O53": [9.69, 0.83, 11.44], "O54": [10.35, 3.34, 11.51], "O55": [5.92, 6.74, 6.68], "O56": [3.69, 9.47, 12.51], "O57": [5.3, 1.23, 9.15], "O58": [9.88, 8.29, 13.41], "O59": [4.44, -0.23, 11.14], "O60": [8.25, 2.56, 13.21], "O61": [5.25, 0.45, 1.33], "O62": [0.55, 3.44, 8.47], "O63": [4.39, 2.77, 0.71], "O64": [1.24, 6.07, 7.99], "O65": [1.91, 1.93, 0.27], "O66": [0.2, -0.36, 9.06], "O67": [4.63, 2.32, 11.52], "O68": [2.16, 1.4, 11.48], "O69": [-0.5, 0.79, 12.27], "O70": [8.54, 5.88, 6.47], "O71": [5.73, 7.0, 0.08], "O72": [8.07, 6.54, 11.33], "O73": [2.95, 8.22, 10.38], "O74": [3.34, 9.81, 3.1], "O75": [7.71, 7.84, 4.97], "O76": [8.01, 3.16, 5.9], "O77": [7.95, 3.98, 10.74], "O78": [5.28, 4.11, 6.17], "O79": [11.86, 4.17, 8.28], "O80": [4.6, 10.06, 7.61], "W81": [3.67, 4.66, 5.5], "W82": [8.65, 2.47, 11.57], "W83": [4.74, 2.51, 13.33], "W84": [8.14, 7.74, 6.88], "W85": [-2.12, 6.05, 13.2], "W86": [4.94, 8.34, 6.91], "W87": [11.49, 5.44, 9.33], "W88": [2.47, 1.43, 4.72], "W89": [1.18, 7.13, 6.41], "W90": [7.0, 0.33, 0.49], "W91": [0.9, 1.63, 12.73], "W92": [4.37, 6.98, 10.23], "W93": [9.6, 7.51, 11.92], "W94": [9.35, -0.67, 12.45], "W95": [2.31, 9.73, 11.35], "W96": [3.53, 1.15, 1.07], "W97": [1.75, 9.27, 3.33], "W98": [6.15, 7.06, 4.34], "W99": [7.21, 4.58, 6.31], "W100": [3.75, 1.37, 10.01], "W101": [1.88, 4.44, 8.73], "W102": [7.6, 5.56, 9.77], "W103": [1.95, 4.88, 12.42], "W104": [5.0, 8.32, -0.67], "W105": [-0.01, 9.82, 8.62], "W106": [1.42, 8.78, -0.11], "W107": [7.07, 0.12, 9.47], "H108": [5.14, 7.86, 8.94]}}, "gap_in_hse06_ev": 3.59, "gap_in_r2scan_ev": 2.62, "levels": [{"charges": "+1/0", "above_valence_edge_in_hse06_ev": 3.22, "below_conduction_edge_in_hse06_ev": 0.37, "above_valence_edge_in_r2scan_ev": 2.51, "notes_on_hse06": ["Here the spin changes on the atoms beside the H, and hardly on the H itself."]}, {"charges": "0/−1", "above_valence_edge_in_hse06_ev": 3.24, "below_conduction_edge_in_hse06_ev": 0.35, "above_valence_edge_in_r2scan_ev": 2.5, "notes_on_hse06": ["Here a carrier lies mainly on the film's atoms beyond the defect's first neighbours at charge −1, in a trap that the film has anyway or that the defect made."]}], "vertical_levels": [{"from_charge": "0", "to_charge": "+1", "above_valence_edge_in_hse06_ev": 2.04, "below_conduction_edge_in_hse06_ev": 1.55}], "gained_by_the_glass_itself_in_hse06_ev": 0.13, "states_in_hse06": [{"charge": "+1", "unpaired_electrons": 0, "lowest_of_the_charges_tried_at_fermi_levels": "below 3.22 eV", "formation_energy_in_hse06_ev": 0.43, "formation_energy_in_r2scan_ev": 1.36, "correction_included_in_hse06_ev": 0.0, "bonds_of_the_added_H": "W at 1.71, W at 2.20 Å", "unpaired_electrons_tried_in_either_method": [0], "starts": {"HSE06": 2, "r²SCAN": 8}, "largest_force_ev_per_angstrom": 0.027, "relaxed_positions_of_atoms_that_moved_over_0.15_angstrom": {"O1": [7.81, -0.85, 10.56], "O3": [3.29, 4.33, 7.31], "O4": [10.68, 8.42, 13.0], "O6": [5.73, 1.01, 13.82], "O7": [8.33, 0.61, 8.28], "O9": [2.21, 5.67, 5.59], "O11": [12.06, 4.53, -0.33], "O12": [3.32, 1.07, 6.21], "O13": [3.87, 5.66, 9.62], "O14": [5.63, 3.74, 13.85], "O15": [8.45, 7.27, 8.22], "O16": [6.93, 5.43, 4.3], "O17": [5.01, 8.6, 4.89], "O19": [-0.26, 6.63, 6.09], "O20": [3.25, 6.1, 12.37], "O21": [6.4, 6.47, 9.79], "O22": [7.7, 1.07, 1.96], "O24": [0.75, 9.65, 10.32], "O25": [-3.39, 6.71, 9.58], "O26": [5.93, 7.34, 2.49], "O27": [7.49, 4.82, 7.92], "O35": [-1.18, 6.49, 11.54], "O39": [3.26, 3.22, 4.59], "O40": [10.34, 0.1, 14.05], "O41": [6.96, 9.09, 6.94], "O42": [3.43, 7.72, 6.93], "O43": [6.28, 10.68, 12.73], "O44": [9.82, 5.84, 13.03], "O46": [0.94, 8.8, 7.23], "O47": [7.26, 1.74, 10.51], "O50": [-0.8, 8.05, 9.05], "O51": [8.56, 9.27, 11.45], "O52": [9.69, 8.86, 6.22], "O53": [9.48, 1.06, 11.65], "O54": [10.26, 3.52, 11.47], "O55": [6.0, 6.84, 6.52], "O58": [8.08, 7.89, 13.78], "O60": [7.9, 2.99, 12.92], "O62": [0.86, 3.5, 8.28], "O63": [4.23, 2.72, 0.75], "O64": [1.55, 6.13, 8.09], "O65": [1.84, 1.81, 0.2], "O66": [0.19, -0.69, 9.11], "O70": [8.7, 6.11, 6.0], "O72": [8.87, 6.79, 10.82], "O73": [3.22, 8.25, 10.29], "O75": [7.58, 7.98, 4.6], "O76": [8.3, 3.36, 5.68], "O77": [7.99, 4.3, 10.45], "O78": [5.53, 4.13, 6.01], "O79": [12.26, 3.77, 8.36], "O80": [4.69, 10.07, 7.49], "W81": [3.84, 4.6, 5.54], "W82": [8.5, 2.77, 11.37], "W83": [4.66, 2.46, 13.44], "W84": [8.29, 7.97, 6.4], "W85": [-2.23, 6.18, 13.22], "W86": [5.03, 8.42, 6.67], "W87": [11.75, 5.17, 9.14], "W89": [1.33, 7.05, 6.41], "W90": [6.91, 0.32, 0.69], "W92": [4.62, 7.12, 10.18], "W93": [9.2, 7.73, 12.53], "W94": [9.35, -0.36, 12.78], "W96": [3.39, 1.1, 1.12], "W98": [6.06, 7.05, 4.12], "W99": [7.44, 4.74, 6.06], "W101": [2.1, 4.49, 8.78], "W102": [8.09, 5.93, 9.4], "W105": [0.17, 9.74, 8.58], "H108": [5.12, 8.08, 8.85]}}, {"charge": "0", "unpaired_electrons": 1, "carriers": "on or beside the defect", "lowest_of_the_charges_tried_at_fermi_levels": "above 3.22 eV and below 3.24 eV", "formation_energy_in_hse06_ev": 3.65, "formation_energy_in_r2scan_ev": 3.87, "bonds_of_the_added_H": "W at 1.72, W at 2.15 Å", "atoms_with_most_spin": [{"atom": "W92", "spin": 0.61, "from_the_added_atom_angstrom": 1.7, "bonds": "H at 1.72, O at 1.73, O at 1.91, O at 1.95, O at 1.96, O at 2.59 Å"}], "other_minima": [{"uncorrected_energy_over_this_in_hse06_ev": -0.14, "unpaired_electrons": 1, "carriers": "some trapped elsewhere in the film"}], "unpaired_electrons_tried_in_either_method": [1], "starts": {"HSE06": 3, "r²SCAN": 9}, "largest_force_ev_per_angstrom": 0.022, "relaxed_positions_of_atoms_that_moved_over_0.15_angstrom": {"O3": [3.17, 4.24, 7.23], "O4": [10.64, 8.31, 13.01], "O6": [5.75, 1.04, 13.8], "O12": [3.48, 1.08, 6.0], "O13": [3.76, 5.68, 9.47], "O14": [5.66, 3.77, 13.75], "O15": [8.29, 7.16, 8.38], "O16": [6.91, 5.43, 4.37], "O19": [-0.31, 6.65, 6.03], "O21": [6.36, 6.17, 10.03], "O22": [7.73, 1.11, 1.93], "O25": [-3.44, 6.62, 9.58], "O26": [6.01, 7.4, 2.56], "O27": [7.4, 4.7, 7.99], "O29": [2.84, 1.39, 2.7], "O35": [-1.25, 6.49, 11.57], "O40": [10.3, -0.1, 14.05], "O43": [6.24, 10.64, 12.7], "O44": [9.83, 5.71, 13.14], "O47": [7.23, 1.58, 10.7], "O50": [-0.9, 8.06, 9.08], "O51": [8.48, 9.08, 11.47], "O52": [9.65, 8.76, 6.46], "O53": [9.55, 0.92, 11.65], "O58": [8.05, 7.74, 13.85], "O60": [8.01, 2.86, 13.04], "O62": [0.79, 3.41, 8.32], "O64": [1.45, 6.05, 8.03], "O65": [1.8, 1.91, 0.17], "O66": [0.16, -0.64, 9.13], "O69": [-0.6, 0.86, 12.15], "O70": [8.63, 6.03, 6.13], "O72": [8.86, 6.58, 10.91], "O73": [3.1, 8.24, 10.37], "O75": [7.58, 7.96, 4.75], "O76": [8.2, 3.3, 5.71], "O77": [8.03, 4.08, 10.5], "O78": [5.45, 4.11, 6.01], "O79": [12.25, 3.78, 8.39], "W82": [8.56, 2.6, 11.48], "W84": [8.23, 7.88, 6.59], "W87": [11.69, 5.16, 9.17], "W90": [6.88, 0.35, 0.7], "W92": [4.59, 7.0, 10.21], "W93": [9.17, 7.58, 12.58], "W94": [9.31, -0.53, 12.76], "W96": [3.39, 1.13, 0.98], "W98": [6.07, 7.06, 4.19], "W99": [7.36, 4.68, 6.12], "W101": [2.06, 4.42, 8.74], "W102": [8.01, 5.74, 9.52]}}, {"charge": "−1", "unpaired_electrons": 2, "carriers": "some trapped elsewhere in the film", "lowest_of_the_charges_tried_at_fermi_levels": "above 3.24 eV", "formation_energy_in_hse06_ev": 6.89, "formation_energy_in_r2scan_ev": 6.36, "correction_included_in_hse06_ev": 0.05, "bonds_of_the_added_H": "W at 1.72, W at 2.15 Å", "atoms_with_most_spin": [{"atom": "W92", "spin": 0.61, "from_the_added_atom_angstrom": 1.7, "bonds": "H at 1.72, O at 1.74, O at 1.89, O at 1.95, O at 1.96, O at 2.57 Å"}, {"atom": "W96", "spin": 0.48, "from_the_added_atom_angstrom": 7.6, "bonds": "O at 1.83, O at 1.87, O at 1.92, O at 1.94, O at 2.01, O at 2.02 Å"}, {"atom": "W90", "spin": 0.14, "from_the_added_atom_angstrom": 6.0, "bonds": "O at 1.68, O at 1.86, O at 1.91, O at 1.96, O at 2.00, O at 2.32 Å"}, {"atom": "W106", "spin": 0.11, "from_the_added_atom_angstrom": 6.8, "bonds": "O at 1.78, O at 1.80, O at 1.83, O at 1.94, O at 2.06, O at 2.12 Å"}], "other_minima": [{"uncorrected_energy_over_this_in_hse06_ev": 0.15, "unpaired_electrons": 0}, {"uncorrected_energy_over_this_in_hse06_ev": 0.51, "unpaired_electrons": 0, "carriers": "on or beside the defect"}, {"uncorrected_energy_over_this_in_hse06_ev": 0.85, "unpaired_electrons": 2, "carriers": "on or beside the defect"}], "unpaired_electrons_tried_in_either_method": [0, 2], "starts": {"HSE06": 6, "r²SCAN": 16}, "largest_force_ev_per_angstrom": 0.022, "relaxed_positions_of_atoms_that_moved_over_0.15_angstrom": {"O1": [7.78, -0.94, 10.55], "O3": [3.15, 4.25, 7.24], "O4": [10.7, 8.27, 13.01], "O12": [3.46, 1.07, 5.99], "O13": [3.75, 5.69, 9.45], "O14": [5.66, 3.71, 13.95], "O15": [8.28, 7.19, 8.34], "O16": [6.88, 5.43, 4.35], "O17": [4.98, 8.58, 4.97], "O19": [-0.33, 6.69, 6.03], "O21": [6.33, 6.19, 9.97], "O22": [7.72, 1.07, 2.0], "O25": [-3.43, 6.69, 9.61], "O26": [5.97, 7.38, 2.53], "O27": [7.41, 4.72, 7.98], "O29": [2.84, 1.39, 2.73], "O35": [-1.22, 6.47, 11.57], "O40": [10.37, 0.0, 14.18], "O43": [6.3, 10.65, 12.76], "O44": [9.8, 5.7, 13.09], "O47": [7.28, 1.62, 10.63], "O50": [-0.86, 8.05, 9.09], "O51": [8.53, 9.15, 11.57], "O52": [9.63, 8.77, 6.4], "O53": [9.53, 0.93, 11.72], "O58": [8.13, 7.76, 13.92], "O60": [7.99, 2.92, 13.0], "O62": [0.79, 3.42, 8.34], "O63": [4.21, 2.77, 0.69], "O64": [1.43, 6.06, 8.03], "O65": [1.75, 1.91, 0.14], "O66": [0.14, -0.67, 9.15], "O69": [-0.66, 0.93, 12.16], "O70": [8.61, 6.05, 6.09], "O72": [8.8, 6.66, 10.91], "O75": [7.56, 7.96, 4.71], "O76": [8.17, 3.31, 5.7], "O77": [8.04, 4.13, 10.49], "O78": [5.43, 4.13, 6.01], "O79": [12.21, 3.78, 8.36], "W82": [8.57, 2.64, 11.46], "W83": [4.69, 2.43, 13.49], "W84": [8.21, 7.89, 6.55], "W86": [4.97, 8.37, 6.76], "W87": [11.7, 5.17, 9.17], "W90": [6.87, 0.34, 0.75], "W91": [0.77, 1.68, 12.66], "W92": [4.57, 7.03, 10.18], "W93": [9.19, 7.59, 12.61], "W94": [9.39, -0.46, 12.9], "W96": [3.36, 1.05, 1.01], "W98": [6.04, 7.06, 4.17], "W99": [7.33, 4.69, 6.12], "W101": [2.04, 4.44, 8.76], "W102": [8.01, 5.78, 9.51]}}]}